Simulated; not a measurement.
{"formula": "CaZn6Si2", "space_group": "P4/mmm", "property": "Bader charges", "method": {"name": "r²SCAN, with Bader's analysis of the density", "program": "our DFT code", "known_error": "In our tests on over 100 crystals, our DFT code's and VASP's mean charges of an element differed by 0.01 e in the median, and by about 0.3 e at most, in perchlorates, where our DFT code's match a calculation with all the electrons."}, "notes": ["Sites are numbered by element in the order of the structure's list, and are given only where an element's atoms differ by 0.05 e or more.", "A Bader charge is not an oxidation state: in a salt it's usually smaller, and in an alloy it also counts how the atoms share the space.", "Our own script averages the atoms' charges, and gives any maximum of the density on a bond between two like atoms of a non-metal or metalloid to those atoms.", "Electrons between the atoms, as in an electride, count as an atom's unless the density has a maximum there."], "values": {"mean_charges_e": {"Ca": 1.37, "Zn": 0.02, "Si": -0.75}, "charges_of_unlike_sites_e": {"Zn1": -0.1, "Zn2": 0.02, "Zn3": 0.05}, "mean_basin_volumes_Å3": {"Ca": 13.5, "Zn": 15.0, "Si": 21.5}}, "structure": {"cell": {"a": 4.033, "c": 8.986}, "sites": [["Ca", "1a", 0, 0, 0], ["Zn", "1b", 0, 0, 0.5], ["Zn", "1d", 0.5, 0.5, 0.5], ["Zn", "4i", 0, 0.5, 0.2987], ["Si", "2h", 0.5, 0.5, 0.1342]], "relaxed_in": "r²SCAN", "starting_structure": "a calculated one from the Alexandria database"}, "ground_state": {"method": "r²SCAN", "program": "our DFT code", "energy_above_hull_meV_per_atom": 91, "magnetic_order": "none"}, "run_times": {"this_property": ["Our DFT code, r²SCAN single point with Bader charges (9 atoms, 576 k-points): 22 s on 4 vCPUs (AMD EPYC)."]}}